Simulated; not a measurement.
{"formula": "MgMnPd6", "space_group": "I4mm", "property": "surface energy and work function", "of": {"face": "(1 1 4)", "terminations": ["MgMnPd6, with MgMnPd6 at 2.26 Å beneath it as cut", "MgMnPd6, with MgMnPd6 at 2.26 Å beneath it as cut"]}, "method": {"name": "r²SCAN on a slab", "program": "dft", "known_error": "In our r²SCAN tests on four faces of Fe and Ni, work functions were 0.25 to 1.0 eV too low, and Fe's mean surface energy matched measurement; other magnets' are untested."}, "notes": ["The slab was started in the crystal's magnetic order, and no other was tried at the face.", "The surface stress is rough: in our test on one face of a metal, it went from 0.8 to 1.9 N/m with the mesh and the thickness.", "The moments are sizes, for each element's outermost atoms, however deep those lie. Each is within a sphere whose radius is about 0.4 of its atom's shortest bond, so a change in that bond at the face changes the value by that alone.", "The slab's two sides end in the same planes, but their atoms may lie differently, so its energy and stress are their means, and any pair of numbers has one for each.", "The slab is bare and stoichiometric. A learned potential (PET-OMat) chose its cut and starting positions, from which r²SCAN relaxed it, with its middle held. A reconstruction may have been missed, and no other thickness was tried.", "The remaining notes are on the crystal's structure and ground state.", "r²SCAN can give a metal moments that are too large, or that the real one lacks, and can choose the wrong order."], "caution": "The crystal's structure or ground state is in some doubt; see the notes after the results.", "structure": {"cell": {"a": 3.917, "c": 15.693}, "sites": [["Mg", "2a", 0, 0, 0], ["Mn", "2a", 0, 0, 0.2477], ["Pd", "2a", 0, 0, 0.4988], ["Pd", "2a", 0, 0, 0.7495], ["Pd", "4b", 0, 0.5, 0.1255], ["Pd", "4b", 0, 0.5, 0.3727]], "relaxed_in": "r²SCAN", "starting_structure": "a calculated one from the Open Quantum Materials Database", "slab": {"atoms": 40, "thickness_A": 11.3, "surface_cell": {"a": 5.54, "b": 10.0, "gamma": 73.9}}}, "values": {"mean_surface_energy_J_per_m2": 1.43, "work_function_eV": [4.67, 4.68], "mean_tensile_surface_stress_averaged_over_directions_N_per_m": 1.6, "outer_atoms_move_out_from_slab_middle_A": [{"Pd": -0.02, "Mn": -0.1, "Mg": -0.01}, {"Pd": -0.03, "Mn": -0.08, "Mg": -0.02}], "moment_within_spheres_of_topmost_atoms_μB": [{"Mn": 4.3}, {"Mn": 4.29}], "their_moment_within_spheres_in_the_crystal_μB": [{"Mn": 4.2}, {"Mn": 4.2}]}, "ground_state": {"method": "r²SCAN", "program": "dft", "energy_above_hull_meV_per_atom": 2, "magnetic_order": "ferromagnetic", "kind_of_order_is_decided_in_this_method": false}, "notes_on_the_results": {"notes": ["The cut breaks 22.6 Pd–Pd (2.75 to 2.79 Å), 11.3 Mg–Pd (2.77 to 2.80 Å) and 11.3 Mn–Pd (2.74 to 2.77 Å) bonds per nm², for the two new faces together.", "The remaining notes are on the crystal's structure and ground state.", "The magnetic order is undecided, since the lowest states are too close to rank with confidence."]}, "run_times": {"this_property": ["The learned potential PET-OMat, first guess at the structure, which DFT may not use (8 atoms): 9 s on 4 vCPUs (AMD EPYC).", "The learned potential PET-OMat, screening and relaxations of candidate slabs, 3 runs (at most 96 atoms): from 26 s (1 face) to 92 s (14 faces) on 16 vCPUs, summing to 2.8 min.", "r²SCAN relaxation in a fixed cell, 4 runs (spin-polarised, cell with vacuum): from 39 s (16 atoms, 100 k-points, 4 steps) to 2.7 min (24 atoms, 50 k-points, 4 steps) on 16 vCPUs, summing to 6.8 min.", "r²SCAN single point, 7 runs (spin-polarised): from 49 s (16 atoms, 196 k-points, cell with vacuum) to 5.3 min (24 atoms, 98 k-points, cell with vacuum) on 16 vCPUs, summing to 16 min.", "Together these used 7.0 vCPU-hours.", "These runs were for 4 cuts of its faces together."]}}